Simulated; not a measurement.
{"formula": "Ta3V3Sn2", "space_group": "R32", "property": "plasma frequency and Fermi velocity", "method": {"name": "r²SCAN", "program": "The DFT code and BoltzTraP2 26.3.1", "known_error": "In our tests on 28 metals, its plasma frequencies missed the measured ones by 13% in the median and were mostly too high, most of all in the magnets Fe and FeSn, at 1.7 and 2.6 times the measured."}, "notes": ["BoltzTraP2 interpolated the bands from 553 irreducible k-points. The sums over the Fermi surface are at 300 K, without spin–orbit coupling, averaged over magnetic domains. The plasma frequency is Drude's, unscreened. All electrons are taken to have one mean free path λ, which isn't calculated. Correlations that make electrons heavier are left out.", "These are the figures of the magnetic order that is given, and can change much with that order.", "The remaining notes are on the crystal's structure and ground state.", "r²SCAN can give a metal moments that are too large, or that the real one lacks, and can choose the wrong order."], "caution": "The crystal's structure or ground state is in some doubt; see the notes after the results.", "structure": {"cell": {"a": 7.33, "c": 8.764}, "sites": [["Ta", "9d", 0.244, 0, 0], ["V", "9e", 0.7345, 0, 0.5], ["Sn", "6c", 0, 0, 0.2641]], "relaxed_in": "r²SCAN", "starting_structure": "a calculated one from the Open Quantum Materials Database"}, "values": {"plasma_frequency_eV": 1.89, "rms_fermi_velocity_1e5_m_per_s": 1.53, "resistivity_times_mean_free_path_1e-16_ohm_m2": 24.0, "lowest_plasma_frequency_eV": 1.87, "highest_plasma_frequency_eV": 1.94, "resistivity_times_mean_free_path_along_best_axis_1e-16_ohm_m2": 22.9, "resistivity_times_mean_free_path_along_worst_axis_1e-16_ohm_m2": 24.5}, "ground_state": {"method": "r²SCAN", "program": "dft", "energy_above_hull_meV_per_atom": 49, "magnetic_order": "antiferromagnetic", "kind_of_order_is_decided_in_this_method": false}, "notes_on_the_results": {"notes": ["The plasma frequency is 1.87 eV in the ab plane and 1.94 along c, with a root mean square of 1.89. On their own k-mesh, these sums have 0.99 states per eV and atom at the Fermi level.", "The resistivity times λ is 24.5 × 10⁻¹⁶ Ω m² in the ab plane and 22.9 along c, with a harmonic mean of 24.0.", "The remaining notes are on the crystal's structure and ground state.", "The magnetic order is undecided, since the lowest states are too close to rank with confidence.", "In its magnetic order, a distortion strains the crystal by up to 0.3%, which is averaged out in the structure that is given."]}, "run_times": {"this_property": ["r²SCAN single point with band energies, 6 runs (16 atoms, 432 k-points, spin-polarised): from 81 s (bands at 86 k-points) to 3.2 min (bands at 320 k-points) on 16 vCPUs (AMD EPYC), summing to 15 min.", "BoltzTraP2, band interpolation and Boltzmann transport, 3 runs (16 atoms): from 5 s (28 bands, 86 irreducible k-points) to 7 s (28 bands, 553 irreducible k-points) on 4 vCPUs (Intel Xeon), summing to 17 s.", "Together these used 4.0 vCPU-hours."]}}